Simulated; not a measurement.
{"formula": "Ce3PrPm2N6", "space_group": "C2/m", "property": "Bader charges", "method": {"name": "r²SCAN, with Bader's analysis of the density", "program": "our DFT code", "known_error": "In our tests on ten compounds of lanthanides with 4f in the core, our DFT code's charge on the lanthanide was 0.03 to 0.08 e higher than VASP's, and no other element's differed by more."}, "notes": ["A Bader charge is not an oxidation state: in a salt it's usually smaller, and in an alloy it also counts how the atoms share the space.", "Our own script averages the atoms' charges, and gives any maximum of the density on a bond between two like atoms of a non-metal or metalloid to those atoms.", "Electrons between the atoms, as in an electride, count as an atom's unless the density has a maximum there.", "The remaining notes are on the crystal's structure and ground state.", "Pr and Pm are calculated as trivalent, with their 4f electrons held in the core, so those moments and levels are left out. Their PAW files are pslibrary's, regenerated with an added f projector that was set by agreement with VASP.", "r²SCAN leaves the 4f electron of trivalent Ce at the Fermi level, which can make an insulator a metal. A partly filled 4f shell has several states in r²SCAN, and a calculation can end in one that is up to 0.1 eV per atom above the lowest.", "r²SCAN can give a metal moments that are too large, or that the real one lacks, and can choose the wrong order."], "values": {"mean_charges_e": {"Ce": 1.83, "Pr": 1.73, "Pm": 1.76, "N": -1.79}, "mean_basin_volumes_Å3": {"Ce": 17.7, "Pr": 18.6, "Pm": 17.4, "N": 15.3}}, "structure": {"cell": {"a": 6.241, "b": 10.809, "c": 6.244, "beta": 109.44}, "sites": [["Ce", "2a", 0, 0, 0], ["Ce", "4g", 0, 0.3329, 0], ["Pr", "2d", 0, 0.5, 0.5], ["Pm", "4h", 0, 0.1666, 0.5], ["N", "4i", 0.2486, 0, 0.7604], ["N", "8j", 0.244, 0.169, 0.239]], "relaxed_in": "r²SCAN", "starting_structure": "a calculated one from the Alexandria database"}, "ground_state": {"method": "r²SCAN", "program": "our DFT code", "energy_above_hull_meV_per_atom": 0, "magnetic_order_without_the_4f_moments_of_Pr_and_Pm": "antiferromagnetic"}, "run_times": {"this_property": ["Our DFT code, r²SCAN single point with Bader charges (24 atoms, 256 k-points, spin-polarised): 90 s on 16 vCPUs (Intel Xeon)."]}}